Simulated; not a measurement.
{"formula": "C12H9BrO", "space_group": "Cc", "property": "spin–orbit splittings at the band edges", "method": {"name": "r²SCAN with spin–orbit coupling", "program": "dft", "known_error": "In our tests on 11 semiconductors with no atom heavier than tellurium, r²SCAN's split-off energies were typically 5% under the measured ones (in Carrier and Wei, arXiv:cond-mat/0403409), while its gaps are usually too narrow, and its spin splittings have had only one test against measurement (Sakano et al., arXiv:1205.3005)."}, "notes": ["The bands, and so the gap, were made self-consistent with spin–orbit coupling, with no atom moved.", "Coordinates of k are in the reciprocal axes of the conventional cell.", "The remaining notes are on the crystal's structure and ground state.", "In a crystal of molecules, the gap in r²SCAN+rVV10 was typically 35 to 45% narrower than by G₀W₀ in our tests."], "structure": {"cell": {"a": 23.532, "b": 7.329, "c": 5.692, "beta": 98.56}, "sites": [["C", "4a", 0, 0.1581, 0], ["C", "4a", 0.0164, 0.2429, 0.2182], ["C", "4a", 0.119, 0.2394, 0.2291], ["C", "4a", 0.12, 0.3249, 0.0113], ["C", "4a", 0.1692, 0.1683, 0.3569], ["C", "4a", 0.172, 0.3406, 0.9237], ["C", "4a", 0.2211, 0.1853, 0.2704], ["C", "4a", 0.2218, 0.2718, 0.0538], ["C", "4a", 0.402, 0.25, 0.5136], ["C", "4a", 0.4193, 0.1648, 0.7308], ["C", "4a", 0.4425, 0.3372, 0.3982], ["C", "4a", 0.4766, 0.1679, 0.8344], ["H", "4a", 0.0315, 0.0874, 0.913], ["H", "4a", 0.0814, 0.3822, 0.9115], ["H", "4a", 0.1673, 0.1017, 0.5254], ["H", "4a", 0.1734, 0.4081, 0.7558], ["H", "4a", 0.26, 0.1304, 0.371], ["H", "4a", 0.3572, 0.249, 0.4335], ["H", "4a", 0.3884, 0.0943, 0.8211], ["H", "4a", 0.4294, 0.4043, 0.229], ["H", "4a", 0.4903, 0.1042, 1.0053], ["O", "4a", 0.0715, 0.2302, 0.3418], ["Br", "4a", 0.2922, 0.2967, 0.9303]], "relaxed_in": "r²SCAN+rVV10", "starting_structure": "a measured one from the Crystallography Open Database"}, "values": {"r²SCAN_gap_without_the_coupling_eV": 3.6, "r²SCAN_gap_with_the_coupling_eV": 3.6, "valence_top_at": "near k = (1.08, 0, −0.38)", "conduction_bottom_at": "zone-boundary point k = (1, 0, 0)", "valence_spin_splitting_meV": 0, "conduction_spin_splitting_meV": 0, "conduction_spin_splitting_coefficient_α_eV_Å": "under 0.05"}, "ground_state": {"method": "r²SCAN+rVV10", "program": "dft", "energy_above_hull_meV_per_atom": 220, "magnetic_order": "none"}, "notes_on_the_results": {"notes": ["Without the coupling, neither edge is a threefold level that lies clear of the other bands, so no split-off energy is given.", "Spins at the valence edge: the band's two branches lie within 1 meV of each other. The edge lies 0.145 Å⁻¹ from the zone-boundary point k = (1, 0, −0.5), where time reversal makes them meet, and 13 meV higher than the band there. That is more than the splitting, so the edge has been moved by something else, and no linear coefficient describes it.", "Spins at the conduction edge: the band's two branches lie within 1 meV of each other. Near the zone-boundary point k = (1, 0, 0) they have no splitting that is linear in k, or one with a coefficient under 0.05 eV Å. The fit gives about 0.017, which is too small to be resolved here.", "The remaining notes are on the crystal's structure and ground state.", "Its volume ends 5% smaller than in the measured structure from which it began. The calculation leaves out thermal and zero-point expansion."]}, "run_times": {"this_property": ["r²SCAN single point (46 atoms, 20 k-points): 28 s on 4 vCPUs (Intel Xeon).", "r²SCAN single point (46 atoms, 96 k-points): 18 s on 16 vCPUs (AMD EPYC).", "r²SCAN single point with band energies, 2 runs (46 atoms, 20 k-points): 17 s (bands at 44 k-points) and 23 s (bands at 56 k-points) on 16 vCPUs (AMD EPYC).", "r²SCAN+SOC single point with band energies (46 atoms, 20 k-points, with a search for the band edges over many further k-points): 75 s on 16 vCPUs (AMD EPYC).", "Together these used 37 vCPU-minutes."]}}